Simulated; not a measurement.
{"property": "migration barrier of a dopant or an impurity", "host": "GeO2", "host_structure": "rutile", "guest": "Ni", "defect": "interstitial Ni", "charge": 2, "unpaired_electrons": 2, "choice_of_charge": "A rough first look in r²SCAN tried the charges +2, +1 and 0. This one was taken as the lowest of those over part of the gap. It needn't be the stable one at a given Fermi level.", "definition": "The highest point of the lowest path that was found on which the guest can travel without end in at least one direction, counted from the defect's lowest form (a form is a relaxed local minimum), at a fixed charge and spin. As for diffusion in equilibrium, the path needn't pass through that form, though a guest that starts there has to get out of it first. The guest may take a host atom's site while that atom stays beside it (within 3.3 Å for the lowest form, unless the path has a lower one, and about 4.7 Å on the way, or 0.3 Å more in the larger cell). It leaves out the energy to form the defect, and any trapping at others.", "method": "Plane-wave PAW DFT in our DFT code, on the host's r²SCAN lattice, with the supercell fixed and all atoms free. Forms were relaxed from many starts and joined by climbing-image elastic bands, in r²SCAN at 420 eV, in 96 sites with one mean-value k-point. The search then went on from its low forms and hops in 288 sites with one mean-value k-point. In all it took 67 relaxations and 52 bands in r²SCAN. r²SCAN's barrier is from single points on the deciding structures, at 520 eV with 2×2×2 k-points. HSE06's adds to each of those the change from r²SCAN to HSE06 in the 96-site cell, where both relaxed the forms and the bands. HSE06 had no search of its own. The number of unpaired electrons was held, and a path on which it changes could be lower. A charged cell has a uniform background, and no correction, which would nearly cancel in a barrier. There is no zero-point, thermal, spin–orbit or added dispersion term.", "known_errors": "Against measured barriers of interstitials, r²SCAN missed 13 in covalent semiconductors, mostly silicon, by 0.11 eV on average (at worst 0.75 too low); 5 of H, Li and He in TiO₂, SnO₂ and In₂O₃ by 0.42 eV on average (at worst 1.15 too low); and 10 loosely measured ones, most in nitrides, by 0.43 eV on average (at worst 1.15 too low). HSE06 did about as well. None was of a halogen or in HfO₂, ZrO₂ or Al₂O₃, and a measured barrier can include trapping or be along a harder direction. The search can miss a lower form or path. A second one, with other random starts and twice the effort, moved 3 of 97 barriers by over 0.1 eV. VASP, on the same structures, came within 0.02 eV of 18 r²SCAN barriers of closed-shell defects in hosts with a gap, on average, and 0.11 at worst.", "doubts": ["Some of these results are doubtful; see the notes after them."], "migration_barrier_eV": {"r2SCAN": 1.16, "HSE06": 1.09}, "r2SCAN_barrier_is_for_travel": "along [0 0 1]", "directions": {"about": "These are r²SCAN's as relaxed, and those by extent count from form A. Directions and planes are in the conventional cell, and stand for their equivalents, which together may span more dimensions than one path does. All but the lowest had a lighter search, and so are upper bounds.", "r2SCAN_barriers_by_extent_of_travel_eV": {"along [0 0 1]": 1.16, "in all three dimensions": 2.66}}, "path": {"about": "Structures and energies here are r²SCAN's as relaxed, before the final single points, and energies count from form A. A letter stands for all of a form's copies by symmetry, and a hop may be taken either way. Up to five of the lowest forms are listed, with those on the path. Other atoms than those named may lie well off their sites.", "forms": {"A": {"r2SCAN_energy_eV": 0.0, "is": "Ni between the sites. Nearest to the guest are 6 O at 1.86 to 2.05 Å."}, "B": {"r2SCAN_energy_eV": 1.07, "is": "Ni between the sites. Nearest to the guest are 4 O at 1.83 to 1.95 Å and 2 O at 2.29 Å."}, "C": {"r2SCAN_energy_eV": 1.51, "is": "Ni 0.4 Å from a site of Ge, with a displaced Ge atom 2.5 Å from it. Nearest to the guest are 3 O at 1.84 to 1.87 Å and 3 O at 2.14 to 2.28 Å."}}, "hops": [{"hop": 1, "between": ["A", "A"], "largest_moves": "Ni by 1.4 Å", "r2SCAN_energies_along_it_eV": [0.0, 0.34, 1.16, 0.33, 0.0], "is_the_highest": true, "its_moments_or_occupations_change_on_the_way": true}], "a_sequence_of_hops_that_repeats": [1], "at_the_highest_saddle": "Nearest to the guest are 4 O at 1.88 Å."}, "r2SCAN_as_relaxed_by_sites_in_the_supercell_eV": {"96": 1.14, "288": 1.16, "96, for the larger cell's form and saddle": 1.15}, "structures": {"about": "The cells are the host's r²SCAN ones. The atoms are those within 4.5 Å of the guest, in Å from it, as r²SCAN relaxed them. The saddle needn't lie beside the lowest form.", "space_group": "P4_2/mnm (136)", "conventional_cell_ang": [[4.41, 0.0, 0.0], [0.0, 4.41, 0.0], [0.0, 0.0, 2.87]], "supercell_ang": [[8.821, 8.821, 8.609], [8.821, -8.821, -8.609], [-8.821, 8.821, -8.609]], "lowest_form": ["Ni 0.00 0.00 0.00", "O -0.96 -1.59 0.00", "O 0.96 1.59 0.00", "O -1.32 0.81 1.35", "O 1.32 -0.81 1.35", "O -1.32 0.81 -1.35", "O 1.32 -0.81 -1.35", "Ge -2.49 0.05 0.00", "Ge 2.49 -0.05 0.00", "Ge 0.03 2.39 1.45", "Ge -0.03 -2.39 1.45", "Ge 0.03 2.39 -1.45", "Ge -0.03 -2.39 -1.45", "O -0.88 3.12 0.00", "O 0.88 -3.12 0.00", "O -0.85 -1.38 2.82", "O 0.85 1.38 2.82", "O -0.85 -1.38 -2.82", "O 0.85 1.38 -2.82", "O -3.10 -0.86 1.44", "O 3.10 0.86 1.44", "O -3.10 -0.86 -1.44", "O 3.10 0.86 -1.44", "Ge -2.19 -0.01 2.86", "Ge 2.19 0.01 2.86", "Ge -2.19 -0.01 -2.86", "Ge 2.19 0.01 -2.86", "O -3.62 1.42 0.00", "O 3.62 -1.42 0.00", "O 1.37 3.65 1.44", "O -1.37 -3.65 1.44", "O 1.37 3.65 -1.44", "O -1.37 -3.65 -1.44", "O -0.88 3.08 2.87", "O 0.88 -3.08 2.87", "O -0.88 3.08 -2.87", "O 0.88 -3.08 -2.87"], "highest_saddle": ["Ni 0.00 0.00 0.00", "O -0.92 1.49 0.69", "O 0.92 -1.49 0.69", "O -1.49 -0.92 -0.69", "O 1.49 0.92 -0.69", "Ge -2.48 -0.05 0.74", "Ge -0.05 2.48 -0.74", "Ge 0.05 -2.48 -0.74", "Ge 2.48 0.05 0.74", "O -1.36 -0.83 2.07", "O 1.36 0.83 2.07", "O -0.83 1.36 -2.07", "O 0.83 -1.36 -2.07", "Ge -2.27 0.00 -2.15", "Ge 0.00 -2.27 2.15", "Ge 0.00 2.27 2.15", "Ge 2.27 0.00 -2.15", "O -3.11 0.87 -0.71", "O -0.87 -3.11 0.71", "O 0.87 3.11 0.71", "O 3.11 -0.87 -0.71", "O -3.10 0.87 2.17", "O 3.10 -0.87 2.17", "O -0.87 -3.10 -2.17", "O 0.87 3.10 -2.17", "O -0.84 1.35 3.55", "O 0.84 -1.35 3.55", "O -1.35 -0.84 -3.55", "O 1.35 0.84 -3.55", "O -3.65 -1.40 0.72", "O -1.40 3.65 -0.72", "O 3.65 1.40 0.72", "O 1.40 -3.65 -0.72", "Ge -2.19 -0.01 3.58", "Ge 2.19 0.01 3.58", "Ge -0.01 2.19 -3.58", "Ge 0.01 -2.19 -3.58", "O -1.36 3.59 2.14", "O -3.58 -1.36 -2.14", "O 1.36 -3.59 2.14", "O 3.59 1.36 -2.14"]}, "notes_on_the_results": {"doubts": ["By the program's test, r²SCAN's top is a crossing of two electronic states, and not a smooth saddle."]}, "warnings_in_any_run_including_those_set_aside": {"cutoff_below_recommended": "The cutoff of 420 eV is below the recommended 500 eV.", "changed_orbitals": "An atom's p, d or f electrons moved to other orbitals or atoms between two SCF runs.", "lost_moment": "An atom or the cell lost its initial magnetic moment.", "changed_spin": "The magnetic moment of an atom or the cell changed by 0.2 Bohr magnetons between two SCF runs.", "neb_electronic_states": "The barrier may be based on energies from two different electronic states.", "band_order_not_read": "Two electronic states cross at the path's highest point.", "neb_end_point": "The last end point is at least 1.042 eV higher than another geometry on the same side of the energy maximum, so the barrier from this end point is underestimated."}, "run_times": ["a first look at one charge, with several r²SCAN relaxations side by side, in our DFT code (97 atoms): 404 s on 16 vCPUs (AMD EPYC).", "a stretch of the search, which is many r²SCAN relaxations and elastic bands, in our DFT code, 3 runs (97 atoms): 1,186 to 6,828 s each on 16 vCPUs (AMD EPYC).", "r²SCAN single point, in our DFT code, 4 runs (97 atoms): 14 to 33 s each on 16 vCPUs (AMD EPYC).", "a stretch of the search, which is many r²SCAN relaxations and elastic bands, in our DFT code (289 atoms): 7,747 s on 32 vCPUs (Intel Xeon).", "r²SCAN single point, at the higher cutoff and on the finer mesh, in our DFT code, 2 runs (289 atoms): 834 to 1,190 s each on 16 vCPUs (AMD EPYC).", "relaxations in r²SCAN and then in HSE06, in our DFT code (97 atoms): 221 s on 16 vCPUs (AMD EPYC).", "elastic bands in r²SCAN and then in HSE06, with their ends' relaxations, in our DFT code (97 atoms): 843 s on 16 vCPUs (AMD EPYC).", "HSE06 single point, in our DFT code (97 atoms): 229 s on 16 vCPUs (AMD EPYC)."]}